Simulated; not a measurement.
{"formula": "CsCrPuCl6", "space_group": "C2", "property": "band gap", "method": {"name": "HSE06, without phonons or spin–orbit coupling", "program": "dft", "known_error": "We have no test on such magnets, and in our tests on four magnetic dioxides of actinides HSE06 missed the measured gap by 0.3 eV on average."}, "notes": ["Whether the gap is direct is judged in the zone of the magnetic cell, which is twice as large as the crystal's primitive cell and folds its bands.", "Excitations within a partly filled d shell can absorb light far below this gap.", "Spin–orbit coupling, which is left out, splits a partly filled f shell, and may change this gap markedly.", "The remaining notes are on the crystal's structure and ground state.", "A partly filled 5f shell has several states in r²SCAN, and a calculation can end in one that is up to 0.1 eV per atom above the lowest, with another gap and another ranking of the magnetic orders.", "r²SCAN puts the filled 5f levels of plutonium too high and the empty ones too low, so the real gap may be much wider than r²SCAN's, as it was by 1.5 to 2 eV in our tests of three dioxides.", "r²SCAN+U+rVV10 can choose the wrong magnetic order, or give one to a crystal that really has none.", "With a U, an order of the d orbitals can distort a crystal far more than it really does."], "caution": "The crystal's structure or ground state is in some doubt; see the notes after the results.", "structure": {"cell": {"a": 7.009, "b": 11.423, "c": 7.658, "beta": 93.68}, "sites": [["Cs", "2a", 0, 0, 0], ["Cr", "2b", 0, 0.6867, 0.5], ["Pu", "2b", 0, 0.3409, 0.5], ["Cl", "4c", 0.137, 0.5355, 0.6851], ["Cl", "4c", 0.1728, 0.8325, 0.6757], ["Cl", "4c", 0.1975, 0.2021, 0.7269]], "relaxed_in": "r²SCAN+U+rVV10 (U = 1 eV on Cr)", "starting_structure": "a calculated one from the Alexandria database"}, "values": {"band_gap_eV": 3.0, "gap_type": "direct", "least_direct_gap_eV": 3.0, "band_gap_with_spin_orbit_eV": null, "sizes_of_the_largest_moments_within_atomic_spheres_μB": {"Pu": 4.68, "Cr": 3.45}}, "ground_state": {"method": "r²SCAN+U+rVV10", "program": "dft", "energy_above_hull_meV_per_atom": 74, "band_gap_eV": 1.04, "band_gap_with_spin_orbit_eV": 0.99, "magnetic_order": "antiferromagnetic"}, "notes_on_the_results": {"notes": ["HSE06 with spin–orbit coupling isn't set up here for magnets. The change that the coupling makes in r²SCAN+U+rVV10 would leave a gap of 2.95 eV, but what it does to this partly filled shell there needn't hold in HSE06.", "The remaining notes are on the crystal's structure and ground state.", "The crystal's relaxation began in space group P312 with 9 atoms in the primitive cell, and didn't keep that symmetry.", "The ground state's moments on plutonium are the spins alone, without the orbital moments that spin–orbit coupling brings. The real moments on plutonium, and their order, may be quite different, or they may vanish."]}, "run_times": {"this_property": ["HSE06 single point with band energies, 2 runs (18 atoms, 12 k-points, bands at 6 k-points, spin-polarised): 8.5 to 24 min each on 32 vCPUs (Intel Xeon).", "PBEsol+U single point, 2 runs (18 atoms, 4 k-points, spin-polarised): 17 to 27 s each on 4 vCPUs (Intel Xeon).", "PBEsol+U search for the lowest filling of the orbitals (18 atoms, 4 k-points, spin-polarised, light settings): 3.4 min on 4 vCPUs (Intel Xeon).", "Together these used 18 vCPU-hours."]}}